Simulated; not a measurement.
{"formula": "Rb2DyYSe4", "space_group": "P2/m", "property": "Bader charges", "method": {"name": "r²SCAN+rVV10, with Bader's analysis of the density", "program": "our DFT code", "known_error": "In our tests on ten compounds of lanthanides with 4f in the core, our DFT code's charge on the lanthanide was 0.03 to 0.08 e higher than VASP's, and no other element's differed by more."}, "notes": ["A Bader charge is not an oxidation state: in a salt it's usually smaller, and in an alloy it also counts how the atoms share the space.", "Our own script averages the atoms' charges, and gives any maximum of the density on a bond between two like atoms of a non-metal or metalloid to those atoms.", "The remaining notes are on the crystal's structure and ground state.", "Dy is calculated as trivalent, with its 4f electrons held in the core, so their moment and levels are left out. Its PAW file is pslibrary's, regenerated with an added f projector that was set by agreement with VASP.", "The gap in r²SCAN+rVV10 is usually too narrow, but the 4f levels that are left out, above all Pr's and Tb's, can really lie inside a wide gap, and make the real one narrower still."], "values": {"mean_charges_e": {"Rb": 0.79, "Dy": 1.9, "Y": 1.98, "Se": -1.36}, "mean_basin_volumes_Å3": {"Rb": 28.0, "Dy": 16.6, "Y": 15.4, "Se": 38.1}}, "structure": {"cell": {"a": 7.263, "b": 4.194, "c": 8.258, "beta": 107.05}, "sites": [["Rb", "1a", 0, 0, 0], ["Rb", "1e", 0.5, 0.5, 0], ["Dy", "1f", 0, 0.5, 0.5], ["Y", "1g", 0.5, 0, 0.5], ["Se", "2m", 0.2319, 0, 0.6974], ["Se", "2n", 0.2668, 0.5, 0.3024]], "relaxed_in": "r²SCAN+rVV10", "starting_structure": "a calculated one from the Alexandria database"}, "ground_state": {"method": "r²SCAN+rVV10", "program": "our DFT code", "energy_above_hull_meV_per_atom": 0, "magnetic_order_without_4f_moments": "none"}, "run_times": {"this_property": ["Our DFT code, r²SCAN+rVV10 single point with Bader charges (8 atoms, 168 k-points): 33 s on 4 vCPUs (Intel Xeon)."]}}